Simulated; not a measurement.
{"property": "capture of carriers at a defect's level", "host": "4H-SiC", "formula": "SiC", "space_group": "P6_3mc", "defect": "a vacancy of C next to an interstitial H", "symbol": "v_C–H_i", "level": "(+3/+2)", "lies_on": "the hexagonal site of C", "series": ["Capture at the levels of v_C–H_i in 4H-SiC", "Capture at the (+3/+2) level of v_C in 4H-SiC, alone and with a neighbouring defect", "Capture at the (+3/+2) level of H_i in 4H-SiC, alone and with a neighbouring defect"], "method": "Every value is calculated by DFT, and not measured, in our plane-wave PAW DFT code. Each is under its method's name: the screened hybrid HSE06; DD-r²SCAN, which is r²SCAN with a share of 1/ε∞ = 0.151 of unscreened exact exchange; the middle-range hybrid HISS; or plain r²SCAN, whose gap is too narrow. The cell has 160 sites, on r²SCAN's lattice, with a shifted 2×2×2 k-mesh and smooth cutoffs centred on 480 eV (HSE06 and HISS) and 510 eV (DD-r²SCAN and r²SCAN). Each charge's start came from a search of many sites, shapes and spins in r²SCAN and HSE06, on an earlier build. HSE06 relaxed those starts. To find two states that a downhill path joins, one charge's structure is then given the other charge and relaxed. Each method relaxed both states at those spins, and followed each along the line through the minima, with closed shells kept unpolarised. Lower electronic states were searched for at both minima's structures, and not at the other points. The points take a looser SCF tolerance than the default, which moved a test's energy by under 0.2 meV. Where the carrier leaves its orbital on the defect, the difference of the two curves is extended as a straight line. Levels have Kumagai and Oba's correction (Phys. Rev. B 89, 195205), and count from that method's own band edges. The ions beyond the cell are added, as a second vibration that a point charge displaces, to the relaxation energies, Huang–Rhys factors, light, barriers and cross-sections. Cross-sections follow Alkauskas, Yan and Van de Walle (Phys. Rev. B 90, 075202), on each method's anharmonic curves. All take HSE06's electron–phonon coupling with the bands within 26 meV of the edge, uncorrected for the cell's charge, and a point charge's Sommerfeld factor at HSE06's harmonic mean mass. That analysis is by our own code. There is no spin–orbit coupling, dispersion term, vibrational entropy or narrowing of the gap by vibrations.", "lab_check": {"result": "This kind missed most of the marks that were set before it was compared with measurements. Only its levels passed. The figures are HSE06's, mostly for Si, Ge and GaN, and no gate oxide or silicon nitride was checked.", "levels": "Passed in HSE06 and DD-r²SCAN, and missed in the other two. 55 of 57 were found, and missed by 0.13 eV on average (10% of the gap), and by up to 0.67. DD-r²SCAN's missed by 0.13, HISS's by 0.18 and r²SCAN's by 0.28. Differences within a host missed by 0.14 eV, which is 90% of their mean size, though those over 0.2 eV had the right sign in 93% of pairs. The only three in oxides (Ga₂O₃ and ZnO) were all about 0.4 eV too shallow (34 to 71% of their depth). HSE06's gaps of GaN and AlN are 8% too narrow, and the other hybrids' 5 to 16% too wide. Oxides' gaps may be further off.", "relaxation_energies": "Missed. 20 were too large by 0.17 eV on average (53% of the measured mean), as an offset and not a factor, and the other hybrids' were larger still. In GaN about 0.07 eV of that comes from how the measured ones are defined. Changes within a host were good to 28%, and those over 0.1 eV had the right sign in 96% of pairs. Ten phonon energies were 37% too low, largely as they leave out the ions beyond the cell.", "light": "Missed. All 16 energies were too low, by 0.45 eV on average (17%; DD-r²SCAN's missed by 12% and HISS's by 11%) and by up to 1.3 in ZnO, though changes over 0.2 eV within a host all had the right sign. Ten widths in GaN were within 11% on average, but their order was unreliable.", "cross_sections": "Missed badly. 30 of 44 got a value. The 16 that release under three times their relaxation energy were off by a median factor of 10, and by up to 10⁵. The other 14 were off by a median factor of about 6,000, and by up to 10¹⁰ or more, nearly all too low, as were all 7 at attractive centres.", "barriers": "Missed. The cross-sections' own had a value for only 11, which missed by 0.02 eV on average, or as much as their size. Of the 16 classical barriers on the curves, 8 were under 0.1 eV, and the rest were 0.12 to 2.3 eV. So a high barrier or a small cross-section here doesn't show that the real capture is slow."}, "known_error": "A random sample, of 69 levels of 25 defects, was repeated in HSE06 in a cell about twice as large, at one k-point. In gaps over 2 eV the levels moved by 0.3% of the gap on average, the relaxation energies by 1.5% of their mean and the barriers by 5% of theirs. In narrower gaps those were 1.3%, 7% and 27%, the last mostly in a few cases. Cross-sections typically moved under twofold, but at worst by over 10⁵ (in Ge). By the later, fuller set of those repeats, about one in nine distances between the minima, and one in seven Huang–Rhys factors, moved by 10% or more. Searching 26 crossings in all coordinates changed their barriers by about 20% of their mean, and lowered 5 by over 0.1 eV. In a small cell, VASP's HSE06 repeated 172 sums of the two relaxation energies to 0.3% of their mean in the wider gaps, and to 0.5% in the narrower. In one more it ended in another electronic state, and was 55% higher. A barrier that rests on an extended curve is rough. Searching 61 defects again, with three times the random moves, found a lower state at 7 of their 183 stable charges (4%).", "definitions": "Q is the mass-weighted distance along the straight line from the higher charge's minimum (x = 0) to the lower's (x = 1). A charge's relaxation energy is its energy at the other's structure above its own minimum. Its phonon energy is from the cell's curvature along Q about that minimum, and its Huang–Rhys factor counts the phonons in its relaxation. A barrier on the curves is the least classical energy at which the two states meet, with the carrier at its band's edge. Tunnelling or a crossing off the line can make a real activation energy far lower, and a repulsive centre's field adds to it. Marcus's is (released − λ)²/4λ, for the mean relaxation energy λ, where the two are within twofold. A capture is inverted if it releases more than the final charge's relaxation energy. Light's energies are vertical ones, between the level and that band's edge. They're given where they lie in the gap and both charges keep the carrier on the defect, and don't show that it glows. A width is at half height, for a Gaussian. It takes one vibration along the line for all those in the cell, and so is narrower than they would give wherever soft and stiff ones both take part. A cross-section is for direct capture by many phonons alone, into one final structure, and is the coefficient over √(3kT/m), with the density-of-states mass. It leaves out capture through excited or hydrogen-like states, other vibrations, Auger capture and light, so a real one can be far larger. The carrier is taken to be in its band, though many oxides trap holes by themselves. A host's atom between the sites, with an empty site beside it, has sometimes just swung aside by about 1 Å, with its bonds whole. A small v is a vacancy.", "notes_with_values_in_HSE06_unless_they_name_another_method": ["Some of these results are doubtful; see the notes after them."], "band_gap_eV": {"HSE06": 3.14, "DD-r²SCAN": 3.5, "HISS": 3.68, "r²SCAN": 2.61}, "level_above_valence_band_eV": {"HSE06": 0.86, "DD-r²SCAN": 0.93, "HISS": 1.18, "r²SCAN": 0.4}, "distance_between_the_minima_u½Å": {"HSE06": 1.4, "DD-r²SCAN": 1.43, "HISS": 1.56, "r²SCAN": 1.35}, "longest_move_of_an_atom_Å": {"HSE06": 0.71, "DD-r²SCAN": 0.74, "HISS": 0.77, "r²SCAN": 0.72}, "part_of_each_relaxation_energy_from_ions_beyond_the_cell_eV": 0.09, "states": [{"charge": 3, "net_spin_μB": 0, "structure_in_HSE06": "One H lies on a 4-fold site of C, with 1 Si at 1.77 Å.", "relaxation_energy_eV": {"HSE06": 0.64, "DD-r²SCAN": 0.67, "HISS": 0.71, "r²SCAN": 0.61}, "phonon_energy_meV": {"HSE06": 57, "DD-r²SCAN": 59, "HISS": 62, "r²SCAN": 58}, "Huang_Rhys_factor": {"HSE06": 10.0, "DD-r²SCAN": 11.0, "HISS": 11.0, "r²SCAN": 9.7}}, {"charge": 2, "net_spin_μB": 1, "structure_in_HSE06": "One H lies between the sites, with 1 Si at 1.55 Å. A 4-fold site of C is empty, 0.55 Å from the H.", "relaxation_energy_eV": {"HSE06": 0.75, "DD-r²SCAN": 0.78, "HISS": 0.79, "r²SCAN": 0.74}, "phonon_energy_meV": {"HSE06": 126, "DD-r²SCAN": 132, "HISS": 130, "r²SCAN": 132}, "Huang_Rhys_factor": {"HSE06": 6.0, "DD-r²SCAN": 6.0, "HISS": 6.2, "r²SCAN": 5.7}}], "electron_capture": {"reaction": "v_C–H_i(+3) + e⁻ → v_C–H_i(+2)", "centre": "attractive", "energy_released_eV": {"HSE06": 2.28, "DD-r²SCAN": 2.57, "HISS": 2.5, "r²SCAN": 2.2}, "barrier_on_the_curves_eV": {"HSE06": "not found, as the level stops moving", "DD-r²SCAN": "not found, as the level stops moving", "HISS": "not found, as the level stops moving", "r²SCAN": "not found, as the level stops moving"}, "Marcus's_barrier_eV": {"HSE06": 0.91, "DD-r²SCAN": 1.17, "HISS": 1.03, "r²SCAN": 0.86}, "emitted_light_eV": {"HSE06": 1.53, "DD-r²SCAN": 1.79, "HISS": 1.71, "r²SCAN": 1.46}, "absorbed_light_that_frees_the_carrier_eV": {"HSE06": 2.92, "DD-r²SCAN": 3.24, "HISS": 3.21}, "no_cross_section": "The curves give none."}, "hole_capture": {"reaction": "v_C–H_i(+2) + h⁺ → v_C–H_i(+3)", "centre": "repulsive", "energy_released_eV": {"HSE06": 0.86, "DD-r²SCAN": 0.93, "HISS": 1.18, "r²SCAN": 0.4}, "barrier_on_the_curves_eV": {"HSE06": 0.04, "DD-r²SCAN": 0.06, "r²SCAN": 0.03}, "Marcus's_barrier_eV": {"HSE06": 0.01, "DD-r²SCAN": 0.01, "HISS": 0.06, "r²SCAN": 0.03}, "emitted_light_eV": {"HSE06": 0.22, "DD-r²SCAN": 0.26, "HISS": 0.47}, "absorbed_light_that_frees_the_carrier_eV": {"HSE06": 1.61, "DD-r²SCAN": 1.71, "HISS": 1.97, "r²SCAN": 1.15}, "no_cross_section": "No usable electron–phonon coupling was obtained."}, "agreement_between_methods": {"the_level_lies": {"in the gap's lower half": "HSE06, DD-r²SCAN, HISS and r²SCAN"}, "the_electron's_capture_is": {"inverted": "HSE06, DD-r²SCAN, HISS and r²SCAN"}, "the_hole's_capture_is": {"inverted": "HSE06, DD-r²SCAN and HISS", "not inverted": "r²SCAN"}, "range_of_λ_among_the_hybrids_as_percent_of_its_mean": 8}, "atoms_in_HSE06": {"orbital_that_takes_the_carrier": "By Löwdin's projections at x = 0.5 and one k-point, which can make like atoms differ, it has 29% on Si4 (mostly p), 12% on Si3 (mostly p), 11% on Si2 (mostly p) and 8% on Si1 (mostly p), and 9% on the half of the atoms that is furthest from the defect.", "bonds_and_near_distances_that_change_most_Å_from_+3_to_+2": ["Si4–H1 2.357 → 1.550", "Si1–H1 1.774 → 2.342", "Si3–Si2 3.575 → 3.401", "Si4–Si3 3.606 → 3.449", "Si4–Si2 3.604 → 3.448", "Si6–C3 1.949 → 1.894", "Si5–C2 1.949 → 1.894", "Si7–C1 1.943 → 1.893", "Si4–C1 1.807 → 1.853"], "shortest_distances_between_a_vacancy's_neighbours_Å": ["Si–Si 3.45 → 3.41 (3.08 in the perfect crystal)", "Si–Si 3.45 → 3.40 (3.08 in the perfect crystal)", "Si–Si 3.48 → 3.45 (3.08 in the perfect crystal)", "Si–Si 3.57 → 3.40 (3.08 in the perfect crystal)", "Si–Si 3.60 → 3.45 (3.08 in the perfect crystal)", "Si–Si 3.61 → 3.45 (3.08 in the perfect crystal)"], "columns": "atom | place at x = 0, in Å from the defect's middle | move to x = 1, in Å | moments at x = 0 and 1, in μB | Bader charges likewise", "nearest_atoms": ["H1 | -0.11 -0.06 0.06 | 0.20 0.12 -0.67 | 0.00 0.06 | -0.63 -0.74", "Si1 | -1.56 -0.90 0.62 | -0.04 -0.02 0.05 | 0.00 0.13 | 2.75 2.54", "Si2 | 0.10 2.12 0.67 | 0.01 -0.09 0.00 | 0.00 0.14 | 2.70 2.54", "Si3 | 1.89 -0.98 0.67 | -0.08 0.06 0.00 | 0.00 0.14 | 2.70 2.53", "Si4 | 0.10 0.06 -2.29 | 0.01 0.00 0.12 | 0.00 0.11 | 2.70 2.78", "C1 | -1.45 -0.84 -2.58 | 0.00 0.00 -0.04 | 0.00 0.02 | -2.84 -2.85", "C2 | 1.65 -0.83 -2.58 | 0.01 0.00 -0.05 | 0.00 0.02 | -2.83 -2.85", "C3 | 0.10 1.84 -2.58 | 0.00 0.01 -0.05 | 0.00 0.02 | -2.83 -2.85", "Si5 | 1.65 -0.83 -4.53 | 0.00 0.00 0.01 | 0.00 0.01 | 2.85 2.87", "Si6 | 0.10 1.84 -4.53 | 0.00 0.00 0.01 | 0.00 0.01 | 2.85 2.87", "Si7 | -1.44 -0.83 -4.53 | 0.00 0.00 0.01 | 0.00 0.01 | 2.85 2.87"]}, "curves_in_HSE06": {"columns": "x | Q in u½Å | the cell's energy in eV above its own minimum, of v_C–H_i(+3) | of v_C–H_i(+2). Brackets mark a point that the curve leaves out, as one charge's electrons are changing their state there or before it, and a dash one that wasn't obtained.", "points": ["-1.47 | -2.06 | 2.519 | –", "-1.08 | -1.52 | 1.385 | (2.061)", "-0.76 | -1.06 | 0.638 | (1.269)", "-0.42 | -0.59 | 0.173 | (0.805)", "0.00 | 0.00 | 0.000 | (0.662)", "0.17 | 0.23 | 0.019 | 0.620", "0.33 | 0.47 | 0.066 | 0.524", "0.50 | 0.70 | 0.131 | 0.390", "0.67 | 0.93 | 0.215 | 0.229", "0.83 | 1.17 | 0.338 | 0.075", "1.00 | 1.40 | 0.548 | 0.000", "1.25 | 1.75 | 1.246 | 0.303", "1.33 | 1.87 | 1.697 | 0.630", "1.46 | 2.04 | 2.684 | 1.455", "1.57 | 2.20 | 4.021 | 2.667"]}, "host_crystal": {"primitive_cell_Å": ["3.0779 0.0000 0.0000", "-1.5390 2.6655 0.0000", "0.0000 0.0000 10.0772"], "supercell_matrix": [[0, 4, 0], [2, -1, -1], [-5, -2, 0]], "nearest_image_Å": 12.3, "means_over_directions_in_r²SCAN": {"optical_permittivity": 6.64, "static_permittivity": 10.0, "mean_longitudinal_optical_phonon_meV": 121}, "masses_of_one_band_and_valley_in_HSE06": {"electron": {"density_of_states": 0.35, "harmonic_mean": 0.34}, "hole": {"density_of_states": 1.6, "harmonic_mean": 0.68}}}, "notes_on_the_results": {"notes_with_values_in_HSE06_unless_they_name_another_method": ["This v_C–H_i(+3) lies 0.04 eV above the lowest that was found at that charge, which lies on the quasi-cubic site of C. The level between the two charges' lowest states, which needs a change of site, is at 0.89 eV from the valence band's edge.", "v_C–H_i(+2) is never the lowest charge (a negative U), by at least 0.07 eV: +3 and +1 are equal at 0.82 eV from the valence band's edge, though their lowest states and its own aren't all on one kind of site.", "In HSE06, DD-r²SCAN, HISS and r²SCAN the level stops moving along the line before it reaches the conduction band. An excited state, which an extended curve may follow, or other motions could still take it there, so this doesn't show that electrons are captured slowly.", "In HSE06 and r²SCAN the carrier changes its orbital on the defect between the minima. The curves keep to one orbital, so barriers beyond that change are less sure.", "In HSE06, DD-r²SCAN, HISS and r²SCAN an atom moves by over 0.6 Å, so one straight vibration describes the change only roughly."]}, "run_times": ["HSE06 relaxation and search for lower electronic states in our DFT code, 3 runs (160 atoms): 25 to 32 s each on one H100.", "HSE06 in our DFT code: both charges' relaxations, the points of both curves, and the searches for lower electronic states (160 atoms): 261 s on one H100.", "HSE06 relaxation of the perfect supercell, and band edges in the primitive cell, in our DFT code (160 atoms): 14 s on one H200.", "HSE06 electron–phonon couplings with the band edges in our DFT code (160 atoms): 123 s on one H100.", "DD-r²SCAN in our DFT code: both charges' relaxations, the points of both curves, and the searches for lower electronic states (160 atoms): 319 s on one H100.", "DD-r²SCAN relaxation of the perfect supercell, and band edges in the primitive cell, in our DFT code (160 atoms): 15 s on one H200.", "HISS in our DFT code: both charges' relaxations, the points of both curves, and the searches for lower electronic states (160 atoms): 257 s on one H100.", "HISS relaxation of the perfect supercell, and band edges in the primitive cell, in our DFT code (160 atoms): 38 s on one H200.", "r²SCAN in our DFT code: both charges' relaxations, the points of both curves, and the searches for lower electronic states (160 atoms): 1,319 s on 32 vCPUs (AMD EPYC 9755).", "r²SCAN relaxation of the perfect supercell, and band edges in the primitive cell, in our DFT code (160 atoms): 17 s on 32 vCPUs (AMD EPYC)."]}